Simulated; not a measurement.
{"formula": "Ca3Ag8Zn", "space_group": "R3m", "property": "electric field gradients and quadrupole couplings", "method": {"name": "r²SCAN", "program": "dft", "known_error": "In our tests on 74 crystals, 83 quadrupole couplings of various elements lay typically 10% from the measured ones, and within 25% four times in five, though small ones can be far off."}, "notes": ["The gradients are for atoms at rest. Vzz is the tensor's principal value of largest size. A coupling is the size of eQVzz/h, for the isotope's tabulated quadrupole moment Q (Stone, IAEA, INDC(NDS)-0833, 2021). A site's number counts its element's sites in the structure's order."], "caution": "Some of these results are doubtful; see the notes after them.", "structure": {"cell": {"a": 5.626, "c": 27.561}, "sites": [["Ca", "3a", 0, 0, 0], ["Ca", "3a", 0, 0, 0.1303], ["Ca", "3a", 0, 0, 0.5203], ["Ag", "3a", 0, 0, 0.3192], ["Ag", "3a", 0, 0, 0.8198], ["Ag", "9b", 0.1667, 0.8333, 0.4022], ["Ag", "9b", 0.1679, 0.8321, 0.9034], ["Zn", "3a", 0, 0, 0.6453]], "relaxed_in": "r²SCAN", "starting_structure": "a calculated one from the Alexandria database"}, "values": {"sites": {"Ca1": {"Vzz_1e21_V_per_m2": 0.21, "asymmetry": 0.0, "isotope": "43Ca", "quadrupole_coupling_size_MHz": 0.203, "highest_NQR_line_MHz": 0.044}, "Ca2": {"Vzz_1e21_V_per_m2": -0.31, "asymmetry": 0.0, "isotope": "43Ca", "quadrupole_coupling_size_MHz": 0.306, "highest_NQR_line_MHz": 0.066}, "Ca3": {"Vzz_1e21_V_per_m2": 0.75, "asymmetry": 0.0, "isotope": "43Ca", "quadrupole_coupling_size_MHz": 0.739, "highest_NQR_line_MHz": 0.158}, "Ag1": {"Vzz_1e21_V_per_m2": -7.71, "asymmetry": 0.0}, "Ag2": {"Vzz_1e21_V_per_m2": -9.39, "asymmetry": 0.0}, "Ag3": {"Vzz_1e21_V_per_m2": -8.19, "asymmetry": 0.63}, "Ag4": {"Vzz_1e21_V_per_m2": -9.87, "asymmetry": 0.03}, "Zn": {"Vzz_1e21_V_per_m2": -0.41, "asymmetry": 0.0, "Vzz_axis": "along c", "isotope": "67Zn", "quadrupole_coupling_size_MHz": 1.22, "highest_NQR_line_MHz": 0.365}}}, "ground_state": {"method": "r²SCAN", "program": "dft", "energy_above_hull_meV_per_atom": 66, "magnetic_order": "none"}, "notes_on_the_results": {"notes": ["At Zn, a coarser mesh of k-points changes the gradient by 17%.", "At Ca1, Ca2, Ca3, Ag1, Ag2, Ag3 and Ag4, a coarser mesh of k-points may change the gradient by up to a quarter, or by 0.04 × 10²¹ V/m² where it is small."]}, "run_times": {"this_property": ["r²SCAN single point with electric field gradients (12 atoms, 864 k-points): 28 s on 16 vCPUs (Intel Xeon).", "r²SCAN single point with electric field gradients (12 atoms, 392 k-points): 44 s on 4 vCPUs (AMD EPYC).", "Together these used 10 vCPU-minutes."]}}